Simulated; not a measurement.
{"formula": "VMoPt14", "space_group": "P4/mmm", "property": "magnetic ground state among collinear orders", "method": {"name": "r²SCAN", "program": "dft", "known_error": "On metals of V to Ni other than oxides and halides in our tests, it told rightly whether a magnet has a net moment or is an antiferromagnet in 82 of 96, made strong magnets' net moments 14% too large on average, and gave moments to 13 of 22 that have no magnetic order. Its competing phases and elements may have used any of our builds. Put on one zero, their energies agreed within 0.13 meV per atom in nine of ten, but about one magnetic run in fifty ended in another state."}, "notes": ["The moments are spins alone, and a site's is that within a sphere whose radius is about 0.4 of its atom's shortest bond.", "The values with spin–orbit coupling rest on a further run, with no atom moved and the spins started along c. All the others leave it out.", "Plain r²SCAN's moments in the antiferromagnetic metals that we tested were about right where the measured ones are large, but 1 to 2 μB too high where those are about 2 μB or less. Plain r²SCAN also gives moments, small or large, to many metals that have no magnetic order."], "caution": "Some of these results are doubtful; see the notes after them.", "structure": {"cell": {"a": 5.529, "c": 7.92}, "sites": [["V", "1a", 0, 0, 0], ["Mo", "1c", 0.5, 0.5, 0], ["Pt", "1b", 0, 0, 0.5], ["Pt", "1d", 0.5, 0.5, 0.5], ["Pt", "2e", 0, 0.5, 0.5], ["Pt", "2f", 0, 0.5, 0], ["Pt", "8r", 0.2498, 0.2498, 0.2408]], "relaxed_in": "r²SCAN", "starting_structure": "a calculated one from the Alexandria database"}, "values": {"magnetic_order": "antiferromagnetic", "kind_of_order_is_decided_in_this_method": true, "net_moment_μB_per_formula_unit": 0.0, "site_moments_μB": {"V": [1.41, -1.41], "Mo": [0.07, -0.07]}, "with_spin_orbit": {"sizes_of_spin_moments_μB": {"V": 1.44}}, "without_it_on_the_same_k_points": {"sizes_of_spin_moments_μB": {"V": 1.45}}, "list_of_orders": [{"order": "the ground state's order (spins opposed in none of the V–V pairs at 5.54 Å and all at 7.89 Å)", "energy_meV_per_magnetic_atom": -4.6}, {"order": "parallel spins", "energy_meV_per_magnetic_atom": 0}, {"order": "spins opposed in 1/4 of the V–V pairs at 5.54 Å and all at 7.89 Å", "energy_meV_per_magnetic_atom": 22}, {"order": "spins opposed in half of the V–V pairs at 5.54 Å and none at 7.89 Å", "energy_meV_per_magnetic_atom": 27}, {"order": "spins opposed in all of the V–V pairs at 5.54 Å and all at 7.89 Å", "energy_meV_per_magnetic_atom": 54}]}, "ground_state": {"method": "r²SCAN", "program": "dft", "energy_above_hull_meV_per_atom": 20}, "notes_on_the_results": {"notes": ["By their coarse meshes of k-points, the list's energies can be several meV off.", "Spins are parallel out to 7.82 Å, and opposed in all of the V–V pairs at 7.92 Å and in all at 9.66 Å. The spins form alternating (001) layers, 7.9 Å apart.", "This is the lowest state found from eight collinear starts. The list's distances and energies, per V, are from rougher runs with fewer k-points, on the structure relaxed from parallel spins. With the two compared states relaxed and with the full k-points, this state lies 4.8 meV per V below parallel spins. The list leaves out further states, from +32 up."]}}